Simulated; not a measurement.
{"formula": "Sr3Ga3SbSi2O14", "space_group": "P321", "property": "point defect", "of": {"defect": "O vacancy", "site": ["O", "6g", 0.094, 0.2223, 0.7711]}, "method": {"name": "HSE06 supercell at one k-point, with the atoms held where r²SCAN left them after a search in PBEsol, and corrected for its size", "program": "VASP 6.6.1, with our DFT code for the band gap and the permittivities, and pydefect 0.10.1 for the correction", "known_error": "Seven anion vacancies' levels were 0.5 eV from measured ones on average."}, "notes": ["The remaining notes are on the crystal's structure and ground state.", "The gap in r²SCAN is typically 20 to 30% too narrow, by our tests."], "caution": "Some of these results are doubtful; see the notes after them.", "structure": {"cell": {"a": 8.286, "c": 5.091}, "sites": [["Sr", "3e", 0.4324, 0, 0], ["Ga", "3f", 0.7493, 0, 0.5], ["Sb", "1a", 0, 0, 0], ["Si", "2d", "1/3", "2/3", 0.4674], ["O", "2d", "1/3", "2/3", 0.7812], ["O", "6g", 0.094, 0.2223, 0.7711], ["O", "6g", 0.1681, 0.6952, 0.3348]], "relaxed_in": "r²SCAN", "starting_structure": "a calculated one from the Materials Cloud three-dimensional crystals database, as copied in the data set Massive Atomic Diversity"}, "values": {"host_band_gap_eV": 5.51, "stable_charges": null, "transition_levels": [{"charges": "+2/0", "above_valence_band_eV": 2.66, "below_conduction_band_eV": 2.85}, {"charges": "0/-2", "above_valence_band_eV": null, "below_conduction_band_eV": null}]}, "ground_state": {"method": "r²SCAN", "program": "our DFT code", "energy_above_hull_meV_per_atom": 0, "magnetic_order": "none"}, "notes_on_the_results": {"notes": ["From another starting structure this defect rearranged the whole cell, so a lower form exists, its energies are upper limits, and its levels may be wrong.", "Charges from +2 to −2 were calculated, in a supercell of 69 atoms whose images lie 9.7 Å apart. There, at one mean-value k-point, away from Γ, VASP relaxed 15 defect structures with PBEsol, and then, with r²SCAN, the best at each charge that the defect held. A relaxation stops, often at its first step in the second functional, once it is predicted to gain under 4 meV more in the first or 8 meV in the second, and that gain is counted. One that runs out of steps may have up to 50 meV left. The size correction (after Kumagai and Oba) uses a static permittivity of 10.7 to 16.2 by axis. Of two sites it is on the one that is lowest at a charge of +2, by 0.60 eV in PBEsol. Its other charges were started only there, and on another site its levels may differ.", "VASP then ran HSE06 on five of the defect's structures and on the perfect cell, with the atoms held. Those are the states that were stable in r²SCAN or might become so, and the hybrid hasn't tested any other charge. The valence-band top is the perfect cell's highest level, moved by r²SCAN's step from its k-point to the true top, and the gap of 5.5 eV is HSE06's by our DFT code. These values leave out spin–orbit coupling, which hardly changes the ground state's gap.", "The study in r²SCAN has these doubts. At a charge of −2, but for the move of the conduction-band bottom to HSE06's, electrons are bound hardly more deeply than in the perfect crystal, if at all, and may lie on the host. So that charge isn't counted. Whether a charge more negative than 0 is stable isn't known, since that turns on an energy that this method can't give. The hybrid ran only on its structures, so a level beside a charge of −2 isn't settled here either.", "As the Fermi level rises through the gap, the defect's charge seems to go from +2 to 0, then −2. (+2/0) lies 2.66 eV above the valence-band top and 2.85 eV below the conduction-band bottom. It takes more than one electron at once (negative U), and there the charge +1 lies 0.24 eV higher. (0/−2) isn't settled, and came out 4.99 eV above the valence-band top and 0.52 eV below the conduction-band bottom. It takes more than one electron at once (negative U), and there the charge −1 lies 0.16 eV higher.", "Counting from the valence-band top, the study from r²SCAN's energies, in the same gap, has (+2/0) at 2.60 eV; (0/−2) at 4.93 eV. Not all of that study's levels are settled.", "At a charge of +2, its nearest Ga (at first 1.83 Å away) moves about 0.2 Å outwards, and its nearest Sb (at first 1.98 Å away) moves about 0.25 Å outwards. At a charge of 0, its nearest Ga (at first 1.83 Å away) moves about 0.2 Å inwards, and its nearest Sb (at first 1.98 Å away) moves about 0.2 Å inwards. At a charge of −2, its nearest Ga (at first 1.83 Å away) moves about 0.25 Å inwards, and its nearest Sb (at first 1.98 Å away) moves by under 0.05 Å on average.", "It didn't settle on every site, so a lower one may have been missed.", "HSE06 often makes so wide a gap too narrow, by a few tenths of an eV or, in the widest, by over 2 eV, so levels may lie further from one edge or both than is given, and one just inside the true gap may be missed."]}, "run_times": {"this_property": ["Our DFT code, r²SCAN single point (23 atoms, 36 k-points): 17 s on 4 vCPUs (AMD EPYC).", "Our DFT code, HSE06 single point with band energies (23 atoms, 36 k-points, bands at 2 k-points): 90 s on 16 vCPUs (AMD EPYC).", "Our DFT code, r²SCAN single point with band energies (23 atoms, 72 k-points, bands at 4 k-points): 17 s on 4 vCPUs (AMD EPYC).", "Our DFT code, r²SCAN DFPT Γ-point phonons, permittivity and Born charges with their ground state (23 atoms, 36 k-points, further k-points of its own for the field's response): 61 s on 16 vCPUs (AMD EPYC).", "pydefect, finite-size charge corrections, 20 runs: 2 to 4 s each on 4 vCPUs, summing to 51 s.", "Its runs, timed or not, include those on the perfect crystal, and the semilocal search for the defect's structures."]}}